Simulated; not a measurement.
{"formula": "Na3AsS3", "space_group": "P2_13", "property": "point defect", "of": {"defect": "Gd on Na's site", "site": ["Na", "4a", 0.8183, 0.8183, 0.8183]}, "method": {"name": "r²SCAN supercell at one k-point, searched from several starting structures in PBEsol, relaxed in VASP, given its energies by single points in our DFT code, corrected for its size, and set against HSE06's band edges, with the 4f electrons of Gd held in the core, as many as Gd³⁺ has, but only in VASP", "program": "VASP 6.6.1 for the supercells' structures, with our DFT code for their energies, our DFT code for the band edges and the permittivity, and pydefect 0.10.1 for the correction", "known_error": "This sort of defect wasn't checked systematically, but donors' levels deeper than 0.1 eV were 0.4 eV from measured ones on average, and anion vacancies' 0.6 eV; any level at which the 4f shell of Gd gains or loses an electron is missing, and so is any charge that needs one; formation energies were 0.5 eV off for Schottky and Frenkel pairs, nearly all in halides, and a like calculation of neutral oxygen vacancies was 0.8 eV off. All those tests but the oxygen vacancies' had VASP's energies for the supercells, and not our DFT code's. The cells weren't relaxed again in our DFT code, which would usually change the energies only slightly. A capture's relaxation and emission peak are more sensitive to that."}, "notes": ["Charges from +2 to −2 were calculated, in a supercell of 56 atoms whose images lie 12.1 Å apart. There, at one mean-value k-point, away from Γ, VASP relaxed 21 defect structures with PBEsol, and then, with r²SCAN, the best at each charge that the defect held. A relaxation stops, often at its first step in the second functional, once it is predicted to gain under 4 meV more in the first or 8 meV in the second, and that gain is counted. One that runs out of steps may have up to 50 meV left. The size correction (after Kumagai and Oba) uses a static permittivity of 9.9. Of three sites it is on the one that is lowest at a charge of +2, by 0.26 and 0.52 eV in PBEsol. Its other charges were started only there, and on another site its levels may differ.", "The remaining notes are on the crystal's structure and ground state.", "The gap in r²SCAN is typically 20 to 30% too narrow, by our tests."], "caution": "Some of these results are doubtful; see the notes after them.", "values": {"host_band_gap_eV": 3.43, "stable_charges": [2, 1, 0], "further_charges_may_be_stable": true, "transition_levels": [{"charges": "+2/+1", "above_valence_band_eV": 1.83, "below_conduction_band_eV": 1.6}, {"charges": "+1/0", "above_valence_band_eV": 1.91, "below_conduction_band_eV": 1.52}], "formation_energy_with_fermi_level_at_valence_band_top_eV": {"+2": -1.28, "+1": 0.55, "0": 2.46}, "formation_energy_with_fermi_level_in_mid_gap_eV": 2.15, "growth_for_these_energies": {"favours_the_defect": "most", "chemical_potentials_from_elements_at_0_K_eV": {"Gd": -5.09, "Na": -1.45}, "in_equilibrium_with": ["elemental As", "solid NaGdS₂ from the Materials Project"]}, "unpaired_electrons_outside_4f_shells": {"+2": 0, "+1": 1, "0": 0}, "capture_of_a_carrier": {"charge_before": 1, "captures": "hole", "zero_phonon_line_eV": 1.83, "relaxation_energy_eV": 1.44, "mean_phonon_energy_meV": 18, "huang_rhys_factor": 78.8, "classical_barrier_to_nonradiative_capture_eV": 0.03, "emission_peak_if_radiative_eV": null, "emission_width_at_300_K_eV": null}}, "structure": {"cell": {"a": 8.533}, "sites": [["Na", "4a", 0.0814, 0.0814, 0.0814], ["Na", "4a", 0.3115, 0.3115, 0.3115], ["Na", "4a", 0.8183, 0.8183, 0.8183], ["As", "4a", 0.5278, 0.5278, 0.5278], ["S", "12b", 0.0016, 0.2245, 0.3948]], "relaxed_in": "r²SCAN", "starting_structure": "a measured one from the Crystallography Open Database"}, "ground_state": {"method": "r²SCAN", "program": "our DFT code", "energy_above_hull_meV_per_atom": 0, "magnetic_order": "none"}, "notes_on_the_results": {"notes": ["Aligned by the mean electrostatic potential, HSE06's valence-band top lies 0.34 eV below r²SCAN's, and its conduction-band bottom 0.21 eV above r²SCAN's, whose gap is 2.88 eV with the supercell's settings. Unless it is said below, a deep level stays put while those edges move, so its depth changes by that edge's shift.", "The formation energies and levels are from single points in our DFT code with r²SCAN, at the same k-point, on the structures that VASP relaxed: the perfect cell's and the defect's at charges of +2, +1, 0, −1 and −2. The elements' energies are our DFT code's too, as the chemical potentials are. The structures, the spins, the orbitals that decide which states count and the relaxation that follows a capture are VASP's. So are r²SCAN's own gap and band edges above, and the energy by which the perfect crystal traps a carrier, which therefore compares only roughly with the energies here. In our DFT code, Gd's seven 4f electrons are in the valence, with their spins parallel to any others.", "At a charge of +2, it has 6 S at 2.76 to 2.85 Å and 3 Na at 3.52 Å, where Na had 6 S at 2.83 to 3.00 Å and 3 Na at 3.35 Å. At a charge of +1, with one unpaired electron and 63% of the atoms' spin on one As, it has 6 S at 2.60 to 2.97 Å and 1 Na at 3.40 Å, where Na had 6 S at 2.83 to 3.00 Å and 3 Na at 3.35 Å (of which 2 Na are now 3.58 Å away). At a charge of 0, it has 6 S at 2.57 to 3.05 Å and 1 Na at 3.35 Å, where Na had 6 S at 2.83 to 3.00 Å and 3 Na at 3.35 Å (of which 2 Na are now 3.60 Å away), and one As atom has moved 0.9 Å off its site. At a charge of −2, it has 6 S at 2.69 to 2.94 Å and 3 Na at 3.39 to 3.44 Å, where Na had 6 S at 2.83 to 3.00 Å and 3 Na at 3.35 Å, and one Na atom has moved 1.1 Å towards the defect's site.", "At a charge of +1 the defect can capture a hole from the valence-band top, which frees 1.83 eV. The atoms then move, by 6.0 amu^½ Å in mass-weighted distance, and give 1.44 eV to phonons, so the emission peaks at 0.39 eV. Of that relaxation, 0.23 eV is the correction for the cell's size, mostly for the ions' polarisation beyond it. The motion and its forces are only those within the cell. By the forces that set off that motion, the phonons' mean energy is 18 meV, and so the Huang–Rhys factor is 79. That makes the band 0.38 eV wide at half its height in the cold, and 0.66 eV at 300 K. The two states' parabolas cross 0.03 eV up, which is the classical barrier to capture without light. Any error in HSE06's gap passes into these energies. Stiff modes rule the phonons' mean energy, so the Huang–Rhys factor is a lower bound. This isn't the light of a transition within Gd's own d or f shells, which wasn't calculated. By these energies so much of what the capture frees goes to phonons that it would hardly give light, so its peak and width are only for information. The hole is taken from its band's edge, though by this method it first traps itself in this crystal, by 0.67 eV, which would lower the zero-phonon line by as much. In our tests in GaN, this method's emission peaks were 0.15 to 0.9 eV too low.", "In VASP the 4f electrons of Gd are held in the core, so any band edge, level or trapping that they would bring is left out.", "At a charge of −2, but for the move of the conduction-band bottom to HSE06's, electrons are bound hardly more deeply than in the perfect crystal, if at all, and may lie on the host. So that charge isn't counted. Whether a charge more negative than 0 is stable isn't known, since that turns on an energy that this method can't give.", "These numbers aren't settled, and are only for information. With the Fermi level at the valence-band top, the formation energy came out at 5.12 eV at a charge of −1 and 7.77 eV at −2. Counted from the valence-band top, the runs put the level (0/−2) at 2.65 eV.", "With the Fermi level less than 0.64 eV above the valence-band top its energy is below zero, so it would form until it had pushed the Fermi level back.", "The charge +1 is stable by only 0.04 eV, which is within this method's error, so it may not be stable at all. Only the nearest neighbours are listed, so longer bonds may be left out. HSE06 often makes so wide a gap too narrow, by a few tenths of an eV or, in the widest, by over 2 eV, so levels may lie further from one edge or both than is given, and one just inside the true gap may be missed. The edges' error also passes into the formation energies of charged states, and of those with a shallow or localised carrier.", "The remaining notes are on the crystal's structure and ground state.", "Learned potentials relaxed some other structures of this formula and put them higher, and DFT didn't calculate them, so one may still be lower."]}, "run_times": {"this_property": ["Our DFT code, r²SCAN single point (28 atoms, 3×3×3 k-mesh): 9 s on 4 vCPUs (Intel Xeon 6975P-C).", "Our DFT code, HSE06 single point with band energies (28 atoms, 3×3×3 k-mesh, bands at 2 k-points): 3.1 min on 16 vCPUs (Intel Xeon).", "Our DFT code, r²SCAN single point with band energies (28 atoms, 32 k-points, bands at 4 k-points): 14 s on 4 vCPUs (AMD EPYC).", "Our DFT code, r²SCAN DFPT Γ-point phonons, permittivity and Born charges with their ground state (28 atoms, 32 k-points, further k-points of its own for the field's response): 88 s on 16 vCPUs (AMD EPYC).", "pydefect, finite-size charge corrections, 22 runs: 2 to 4 s each on 4 vCPUs, summing to 68 s.", "Our DFT code, r²SCAN single point, 6 runs (56 atoms, 1 k-point): from 27 s to 74 s (spin-polarised, charged cell) on 4 vCPUs (Intel Xeon), summing to 5.0 min.", "Its runs, timed or not, include those on the perfect crystal, and any on an element, but not those behind its hull of competing phases."]}}